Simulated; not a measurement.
{"formula": "Rb2KGeBr5", "space_group": "Cmc2_1", "property": "Bader charges", "method": {"name": "r²SCAN+rVV10, with Bader's analysis of the density", "program": "our DFT code", "known_error": "In our tests on over 100 crystals, our DFT code's and VASP's mean charges of an element differed by 0.01 e in the median, and by about 0.3 e at most, in perchlorates, where our DFT code's match a calculation with all the electrons."}, "notes": ["Sites are numbered by element in the order of the structure's list, and are given only where an element's atoms differ by 0.05 e or more.", "A Bader charge is not an oxidation state: in a salt it's usually smaller, and in an alloy it also counts how the atoms share the space.", "Our own script averages the atoms' charges, and gives any maximum of the density on a bond between two like atoms of a non-metal or metalloid to those atoms.", "The remaining notes are on the crystal's structure and ground state.", "The gap of a halide in r²SCAN+rVV10 is typically 25 to 35% too narrow, by our tests."], "caution": "The crystal's structure or ground state is in some doubt; see the notes after the results.", "values": {"mean_charges_e": {"Rb": 0.85, "K": 0.84, "Ge": 0.98, "Br": -0.7}, "charges_of_unlike_sites_e": {"Br1": -0.63, "Br2": -0.84, "Br3": -0.7, "Br4": -0.76, "Br5": -0.6}, "mean_basin_volumes_Å3": {"Rb": 29.1, "K": 22.7, "Ge": 19.4, "Br": 41.1}}, "structure": {"cell": {"a": 5.337, "b": 18.644, "c": 12.308}, "sites": [["Rb", "4a", 0, 0.1081, 0], ["Rb", "4a", 0, 0.1379, 0.3689], ["K", "4a", 0, 0.2105, 0.6775], ["Ge", "4a", 0, 0.4663, 0.2449], ["Br", "4a", 0, 0.0332, 0.7141], ["Br", "4a", 0, 0.2889, 0.0163], ["Br", "4a", 0, 0.3305, 0.3297], ["Br", "4a", 0, 0.3802, 0.683], ["Br", "4a", 0, 0.4871, 0.9355]], "relaxed_in": "r²SCAN+rVV10", "starting_structure": "a calculated one from the Alexandria database"}, "ground_state": {"method": "r²SCAN+rVV10", "program": "our DFT code", "energy_above_hull_meV_per_atom": 38, "magnetic_order": "none"}, "notes_on_the_results": {"notes": ["The remaining notes are on the crystal's structure and ground state.", "The crystal's relaxation moved far from the starting structure."]}, "run_times": {"this_property": ["Our DFT code, r²SCAN+rVV10 single point with Bader charges (18 atoms, 81 k-points): 21 s on 16 vCPUs (Intel Xeon)."]}}